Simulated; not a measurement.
{"molecule": "InMe(OtBu)", "what": "The cross section and rate for the ionisation of (tert-butoxo)(methyl)indium by electrons, with its polarisability, in the gas", "formula": "C5H12InO", "ligands": {"Me": "methyl", "OtBu": "tert-butoxo"}, "about": "Each species is calculated as one molecule in vacuum, in its lowest form found. Molecules are chosen to fill series, and some have never been made.", "series": ["The ions of MMe(OtBu), in the gas", "The ions of In(OtBu)X, in the gas", "The ions of InMeX, in the gas"], "method": {"structure": "The lowest form found of the neutral, a doublet, from starts that the learned potential OrbMol-v2 proposed. It was relaxed in ωB97X-D3(BJ), in PySCF.", "cross_section": "The binary-encounter-Bethe (BEB) model of Kim and Rudd (Phys. Rev. A 50, 3954), a formula with no fitted constant, on the binding and kinetic energies of Hartree–Fock orbitals from PySCF 2.15.1. Those are in def2-TZVP. The level with the largest share (99%) of the orbital that ωB97X-D3(BJ)'s ion lacks is moved to ωB97M-V's vertical ionisation energy, as is any that lies above that, and the others keep Hartree–Fock's energies, which are often too deep. The rates depend strongly on those levels, so they're rougher than the peak. It's the total over all the ions that a collision gives, but leaves out excitation followed by autoionisation. Orbitals of like energies are listed together. Atoms beyond Ne have that basis uncontracted, and SBKJC core potentials, after Huo and Kim (Chem. Phys. Lett. 319, 576). Ionisation from those cores is left out.", "on_G₀W₀'s_levels": "The same sum, on ωB97X-D3(BJ)'s orbitals in that basis, with their binding energies from PySCF's G₀W₀ (density-fitted, by analytic continuation), and with no level moved. Each estimates a band of the photoelectron spectrum, without spin–orbit coupling, though beyond about 20 eV a real band often breaks up into satellites. Levels that DFT puts deeper than 40 eV only keep DFT's energies, and are marked so. A level's make-up is Löwdin's, in the free atoms' orbitals. Each spin has levels of its own, which only roughly stand for the ion's multiplets.", "dipole_and_polarisability": "ωB97M-V without its VV10 term, in PySCF, with all electrons in x2c-TZVPPall and diffuse functions. The polarisability is the electronic part alone, from the dipole in small static fields."}, "checks_against_measurements": ["On 13 measured peak cross sections of main-group molecules (etchants, CO2 and halides of Si, Ga, Ge and Sn), BEB on Hartree–Fock's levels is off by a mean of 1.54 Å² (20.6%), and it misses the limits that were set beforehand (20% in values, 50% in their differences, and 85% of those with the right sign). Its mean signed error is -9.8%, and its largest is 3.71 Å². Its differences between related molecules are 38% off, and 10 of the 11 that are clearly not zero have the right sign. On those 13, BEB on G₀W₀'s levels is off by 22.7%, and misses the limits too. On 7 more (alcohols, oxides of nitrogen and C2H2), which are too few to judge, the two are off by 12.5% and 20.6%, or 16.1% and 19.5% with a rough value for SiMe4.", "The rates, and the cross sections away from the peak, aren't checked.", "On 240 measured photoelectron bands up to 20 eV, of 50 small closed-shell molecules with no metal (matched in order), G₀W₀ is off by a mean of 0.24 eV (1.6%) and at most 1.0 eV, which passes the limit of 3% that was set beforehand. On 58 measured first bands of closed shells, many with heavy atoms, G₀W₀ is off by a mean of 0.15 eV (1.3%) and at most 0.5 eV, which passes the limit of 3% that was set beforehand. Radicals' aren't checked.", "On 16 measured polarisabilities (of hydrides, halides, three metallocenes and OsO4), ωB97M-V is off by a mean of 0.31 Å³ (3.6%), which passes the limit of 6% that was set beforehand, as do its trends. It had no case like this one, so this counts as unchecked."], "vertical_ionisation_energy_eV": {"ωB97M-V": 7.31, "PBE0-D3(BJ)": 7.21, "r²SCAN-D4": 7.19, "B2GP-PLYP-D3(BJ)": 7.18, "CCSD(T)": 7.21}, "Hartree–Fock_orbitals_[binding_eV,kinetic_eV,electrons]": [[7.9, 26.6, 1, "moved to the ionisation energy"], [10.0, 39.6, 1], [10.8, 53.3, 2], [11.1, 46.3, 1], [11.3, 41.2, 1], [12.3, 35.8, 1], [13.1, 37.0, 4], [13.7, 28.4, 2], [13.7, 37.6, 1], [14.0, 32.9, 1], [14.7, 28.6, 4], [14.9, 26.0, 4], [16.4, 29.5, 4], [16.7, 33.4, 2], [19.9, 42.5, 2], [24.4, 38.5, 1], [25.0, 42.4, 1], [25.1, 35.1, 4], [27.2, 100.4, 2], [27.7, 120.9, 7], [28.0, 113.0, 1], [28.5, 62.3, 2], [35.0, 66.8, 2], [97.1, 89.6, 6], [144.4, 59.7, 2], [305.3, 436.0, 10], [557.7, 794.5, 2]], "BEB_cross_section_Å²": {"8 eV": 0.109, "10 eV": 0.427, "12 eV": 0.978, "15 eV": 2.49, "20 eV": 6.57, "30 eV": 12.5, "50 eV": 17.8, "70 eV": 19.1, "100 eV": 18.8, "200 eV": 15.2, "500 eV": 9.16, "1000 eV": 5.62}, "its_peak": {"eV": 78, "Å²": 19.2}, "BEB_rate_coefficient_for_Maxwellian_electrons_m³_per_s": {"kT = 2 eV": {"value": 6.4e-16, "with_the_methods'_highest_and_lowest_ionisation_energies": [6.4e-16, 6.8e-16]}, "kT = 3 eV": {"value": 4.2e-15, "with_the_methods'_highest_and_lowest_ionisation_energies": [4.2e-15, 4.3e-15]}, "kT = 5 eV": {"value": 2.5e-14, "with_the_methods'_highest_and_lowest_ionisation_energies": [2.5e-14, 2.5e-14]}, "kT = 10 eV": {"value": 1.3e-13, "with_the_methods'_highest_and_lowest_ionisation_energies": [1.3e-13, 1.3e-13]}}, "on_G₀W₀'s_levels": {"G₀W₀_levels_[binding_eV,kinetic_eV,electrons,make-up]": [[7.4, 31.4, 1, "31% In 5s, 25% In 5p"], [9.2, 49.4, 1, "49% O 2p, 34% C 2p"], [9.3, 56.8, 2, "68% O 2p"], [9.8, 49.6, 1, "44% O 2p, 38% C 2p"], [10.8, 38.4, 1, "43% C 2p, 22% In 5s"], [11.4, 40.0, 1, "44% C 2p, 21% O 2p"], [12.1, 36.2, 4, "58% C 2p, 28% H 1s"], [12.9, 35.2, 1, "46% C 2p, 24% H 1s"], [13.0, 29.9, 3, "55% C 2p, 36% H 1s"], [13.8, 28.3, 5, "56% C 2p, 33% H 1s"], [14.0, 26.5, 3, "58% C 2p, 37% H 1s"], [15.1, 29.3, 4, "63% C 2p, 24% H 1s"], [15.4, 34.3, 2, "51% C 2p"], [17.8, 44.3, 2, "28% C 2p, 23% C 2s"], [21.7, 46.4, 2, "44% C 2s, 35% H 1s"], [22.2, 36.1, 4, "47% C 2s, 32% H 1s"], [23.7, 110.5, 3, "84% In 4d"], [24.2, 116.8, 7, "95% In 4d"], [24.6, 55.5, 2, "42% C 2s"], [29.3, 66.1, 2, "57% O 2s"], [84.8, 89.8, 6, "100% In 4p", "DFT's"], [127.9, 60.5, 2, "99% In 4s", "DFT's"], [279.4, 435.5, 10, "99% C 1s", "DFT's"], [521.6, 793.9, 2, "100% O 1s", "DFT's"]], "BEB_cross_section_Å²": {"8 eV": 0.0751, "10 eV": 0.476, "12 eV": 1.25, "15 eV": 3.45, "20 eV": 8.23, "30 eV": 15.0, "50 eV": 20.6, "70 eV": 21.8, "100 eV": 21.3, "200 eV": 17.1, "500 eV": 10.2, "1000 eV": 6.25}, "its_peak": {"eV": 74, "Å²": 21.9}, "BEB_rate_coefficient_for_Maxwellian_electrons_m³_per_s": {"kT = 2 eV": 7.7e-16, "kT = 3 eV": 5.2e-15, "kT = 5 eV": 3.1e-14, "kT = 10 eV": 1.5e-13}, "agreement": "Its first level, at 7.44 eV, is 2% above ωB97M-V's vertical ionisation energy. Its peak is 14% above that on Hartree–Fock's levels, and its rate at kT = 3 eV is 26% above theirs."}, "in_ωB97M-V": {"dipole_moment_D": 1.43, "mean_polarisability_Å³": 17.4}, "atoms_in_ωB97X-D3(BJ)_Å": "In 0.000 0.000 0.000; C -0.817 1.263 -1.584; H 0.033 1.675 -2.147; H -1.426 0.629 -2.247; H -1.437 2.070 -1.172; C 3.070 -1.059 1.345; C 2.546 -1.734 0.071; C 1.765 -3.005 0.431; C 3.716 -2.083 -0.857; O 1.710 -0.839 -0.642; H 2.232 -0.812 2.020; H 3.767 -1.711 1.896; H 3.594 -0.125 1.088; H 0.925 -2.760 1.105; H 2.402 -3.746 0.940; H 1.354 -3.465 -0.482; H 4.419 -2.781 -0.374; H 3.337 -2.546 -1.781; H 4.262 -1.167 -1.133", "run_times": ["ωB97X-D3(BJ) relaxations of a neutral species, with its vibrations, and its single points in four functionals and with spin–orbit coupling, and its ions at that structure, its Hartree–Fock orbitals and its dipole in small fields, in PySCF (19 atoms): 985 s on 8 vCPUs (Intel Xeon).", "ωB97X-D3(BJ) single points of a neutral and its cation, with the neutral's Hartree–Fock orbitals and G0W0 levels, in PySCF (19 atoms): 136 s on 8 vCPUs (AMD EPYC)."]}